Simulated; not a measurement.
{"formula": "CuSc5Te8", "space_group": "F-43m", "property": "relaxed structure and formation energy", "method": {"name": "r²SCAN+rVV10", "program": "dft"}, "notes": ["A learned potential took the relaxation's first steps, and DFT finished it. No distortion of lower symmetry was looked for, except any that an order of spins or orbitals brings, so the crystal may be unstable against one.", "The values with spin–orbit coupling rest on a further run, with no atom moved. All the others leave it out.", "The hull is built from a list of measured and predicted phases of these elements, in the same method. Most of those were relaxed by a learned potential and then loosely by DFT, which in a few left the potential's cell as it was.", "In our tests the cohesive energies of 22 transition metals missed by 0.4 eV per atom on average, and a compound carries its elements' errors in proportion.", "A label such as Sc1 counts that element's sites, in the structure's order.", "The formation energy is relative to fcc Cu, hcp Sc (ferromagnetic in r²SCAN+rVV10, unlike the real metal; the moments lower that metal by about 40 meV per Sc atom) and trigonal Te.", "Our list of phases has no other structure of this formula, so none was compared.", "r²SCAN+rVV10 puts Cu's and Ag's filled d levels too high, so such a compound's gap is typically 0.6 to 1.1 eV too narrow, and can close.", "With spin–orbit coupling a gap in r²SCAN+rVV10 is usually too narrow, so it needn't be nearer the real one than the gap without."], "caution": "Some of these results are doubtful; see the notes after them.", "values": {"formation_energy_eV_per_atom": -1.224, "energy_above_hull_meV_per_atom": 70, "cohesive_energy_eV_per_atom": 4.46, "band_gap_eV": 0.7, "gap_is_direct": true, "least_direct_gap_eV": 0.7, "density_g_per_cm3": 5.13, "volume_Å3_per_atom": 30.25, "magnetic_order": "none", "formation_energy_with_spin_orbit_eV_per_atom": -1.215, "band_gap_with_spin_orbit_eV": 0.52, "least_direct_gap_with_spin_orbit_eV": 0.52, "dimensions_of_bonding": 3, "is_polar": false, "nearest_neighbours_Å": {"Cu–Te": 2.6, "Sc–Te": 2.76}, "neighbours": {"Cu": "4 Te at 2.60 Å [CuTe₄ tetrahedron]", "Sc1": "4 Te at 2.76 Å [ScTe₄ tetrahedron]", "Sc2": "6 Te (3 at 2.89 and 3 at 2.97 Å) [ScTe₆ octahedron, angles 83 to 93°]", "Te1": "4 Sc (1 at 2.76 and 3 at 2.97 Å)", "Te2": "1 Cu at 2.60 Å and 3 Sc at 2.89 Å"}, "shortest_distances_of_other_pairs_Å": {"Sc–Sc": 3.99}, "lowest_mixture_of_other_formulas": [{"formula": "Sc2Te3", "space_group": "Fddd", "share_of_atoms": 0.893, "formation_energy_eV_per_atom": -1.442, "structure_is_from": "the Materials Project"}, {"formula": "Cu7Te4", "space_group": "P-3m1", "share_of_atoms": 0.098, "formation_energy_eV_per_atom": -0.071, "structure_is_from": "OQMD"}, {"formula": "Cu", "share_of_atoms": 0.009}], "energy_above_that_mixture_meV_per_atom": 70}, "structure": {"cell": {"a": 11.921}, "sites": [["Cu", "4a", 0, 0, 0], ["Sc", "4c", 0.25, 0.25, 0.25], ["Sc", "16e", 0.6316, 0.6316, 0.6316], ["Te", "16e", 0.3836, 0.3836, 0.3836], ["Te", "16e", 0.8739, 0.8739, 0.8739]], "relaxed_in": "r²SCAN+rVV10", "before_relaxation": {"source": "a calculated one from the Alexandria database", "space_group": "F-43m", "cell": {"a": 12.016}, "sites": [["Cu", "4a", 0, 0, 0], ["Sc", "4c", 0.25, 0.25, 0.25], ["Sc", "16e", 0.6318, 0.6318, 0.6318], ["Te", "16e", 0.3838, 0.3838, 0.3838], ["Te", "16e", 0.8735, 0.8735, 0.8735]]}}, "notes_on_the_results": {"notes": ["With a gap as narrow as this crystal's, r²SCAN+rVV10 can put the wrong valley lowest, as it does in Ge.", "Through its 4 Te, Cu shares corners with 12 Sc. Through its 4 Te, Sc1 shares corners with 12 Sc (Sc–Te–Sc 120°). Through its 6 Te, Sc2 shares edges with 6 Sc, and corners with 3 Cu and 3 Sc (Sc–Te–Sc 120°).", "No moments survive from a start with parallel spins.", "The band gap is direct, at Γ."], "on_the_method": {"known_error": "On compounds with a large volume per atom in our tests, it missed measured formation enthalpies by 0.06 eV per atom and volumes by 1.7% on average. Its competing phases and elements may have used any of our builds. Put on one zero, their energies agreed within 0.13 meV per atom in nine of ten, but about one magnetic run in fifty ended in another state."}}, "run_times": {"relaxation_and_ground_state": ["The learned potential PET-MAD, first guess at the structure, which DFT may not use (14 atoms): 12 s on 4 vCPUs (AMD EPYC).", "r²SCAN+rVV10 single point, 4 runs (14 atoms): from 16 s (3×3×3 k-mesh) to 31 s (128 k-points) on 4 vCPUs (AMD EPYC), summing to 1.7 min.", "r²SCAN+rVV10 relaxation (14 atoms, 4×4×4 k-mesh, 5 steps): 11 s on 16 vCPUs (AMD EPYC).", "r²SCAN+rVV10 single point with band energies (14 atoms, 4×4×4 k-mesh, bands at 32 k-points): 13 s on 16 vCPUs (AMD EPYC).", "r²SCAN+rVV10 single point with band energies (14 atoms, 4×4×4 k-mesh, bands at 2 k-points): 23 s on 4 vCPUs (AMD EPYC).", "r²SCAN+rVV10+SOC single point with band energies, 2 runs (14 atoms, 3×3×3 k-mesh): 14 s (with a search for the band edges over many further k-points) and 16 s (bands at 6 k-points) on 16 vCPUs (AMD EPYC).", "Together these used 24 vCPU-minutes."]}}